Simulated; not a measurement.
{"formula": "Fr2CaBr2Cl2", "space_group": "I4/mmm", "property": "electric field gradients and quadrupole couplings", "method": {"name": "r²SCAN+rVV10", "program": "dft", "known_error": "In our tests on 74 crystals, 83 quadrupole couplings of various elements lay typically 10% from the measured ones, and within 25% four times in five, though small ones can be far off."}, "notes": ["The gradients are for atoms at rest. Vzz is the tensor's principal value of largest size. A coupling is the size of eQVzz/h, for the isotope's tabulated quadrupole moment Q (Stone, IAEA, INDC(NDS)-0833, 2021).", "We haven't compared a gradient at Fr with measurement, so the known error doesn't cover it.", "The values leave out spin–orbit coupling.", "The remaining notes are on the crystal's structure and ground state.", "Nearly all the compounds of Fr from which the hull is built are copies of like elements' compounds, so a missing competing phase is likelier than usual.", "The gap of a halide in r²SCAN+rVV10 is typically 25 to 35% too narrow, by our tests.", "With spin–orbit coupling a gap in r²SCAN+rVV10 is usually too narrow, so it needn't be nearer the real one than the gap without."], "structure": {"cell": {"a": 5.394, "c": 18.174}, "sites": [["Fr", "4e", 0, 0, 0.36], ["Ca", "2a", 0, 0, 0], ["Br", "4e", 0, 0, 0.1587], ["Cl", "4c", 0, 0.5, 0]], "relaxed_in": "r²SCAN+rVV10", "starting_structure": "a guess, made by putting other elements into another crystal's structure, with its cell estimated from like compounds, by learned potentials and a fit to DFT's volumes"}, "values": {"sites": {"Fr": {"Vzz_1e21_V_per_m2": -0.146, "asymmetry": 0.0}, "Ca": {"Vzz_1e21_V_per_m2": 0.24, "asymmetry": 0.0, "isotope": "43Ca", "quadrupole_coupling_size_MHz": 0.237, "highest_NQR_line_MHz": 0.051}, "Br": {"Vzz_1e21_V_per_m2": 4.07, "asymmetry": 0.0, "isotope": "79Br", "quadrupole_coupling_size_MHz": 30.4, "highest_NQR_line_MHz": 15.2}, "Cl": {"Vzz_1e21_V_per_m2": 3.53, "asymmetry": 0.19, "Vzz_axis": "at right angles to c (towards a neighbouring Ca)", "isotope": "35Cl", "quadrupole_coupling_size_MHz": 6.97, "highest_NQR_line_MHz": 3.5}}}, "ground_state": {"method": "r²SCAN+rVV10", "program": "dft", "energy_above_hull_meV_per_atom": 0, "magnetic_order": "none"}, "notes_on_the_results": {"notes": ["By Löwdin's projections, Cl's p orbital along the axis of Vzz holds 1.82 electrons, and the two across it 1.91 each on average. These counts move charge from anions to cations, so they compare only between sites with like neighbours, and to about 0.03 electron. In our tests an imbalance of under 0.2 electron followed the gradient poorly."]}, "run_times": {"this_property": ["r²SCAN+rVV10 single point with electric field gradients (7 atoms, 147 k-points): 16 s on 4 vCPUs (Intel Xeon).", "r²SCAN+rVV10 single point (7 atoms, 147 k-points): 22 s on 4 vCPUs (Intel Xeon).", "Together these used 2.5 vCPU-minutes."]}}